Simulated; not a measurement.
{"formula": "Pd12Pt3In", "space_group": "P4/mmm", "property": "orbital make-up of the electronic states", "method": {"name": "r²SCAN, with Löwdin's projections of the states", "program": "our DFT code", "known_error": "In our tests on 61 crystals, our DFT code and VASP agreed within 0.05 eV on a centre and 1 point on a share nine times in ten, but another choice of orbitals often changes a share by 10 to 60% of itself, and typically moves a centre by 0.1 eV, or by 0.3 for an early metal's d and 0.7 for a metal's p."}, "notes": ["Our DFT code projects the states on free atoms' orbitals, made orthogonal by Löwdin's method, and our own script averages over energy, so counts and shares are approximate.", "A shell's centre is the mean energy of the middle 80% of its filled states, over all its element's atoms, and its marks are the means around their 10% and 90% points. Its count includes its share of the bonds, so a formally empty shell has one too.", "Energies are from the Fermi level, and states are counted down to −12 eV, or −17 for In 5s and In 5p. A shell may have gaps between its marks, so its centre is a mean and needn't be a level. Weight in a distant band can pull a mark far out, and the centre too.", "Densities of states are of both spins, and are converged to about 5%, except beside narrow peaks and in dips. Those at the Fermi level are averaged over about 0.1 eV, so beside a steep edge they take in its tail.", "The rest of the states lies in shells that aren't named, such as most elements' outer s, or in no orbital, as between the atoms. Most metals' empty p shells aren't projected on, so their neighbours' counts and shares take in part of that weight.", "These states are calculated without spin–orbit coupling, which would split In 5p and Pt 5d.", "The remaining notes are on the crystal's structure and ground state.", "The magnetic orders were compared without spin–orbit coupling, which is strong on Pt, and can change which is lowest."], "caution": "The crystal's structure or ground state is in some doubt; see the notes after the results.", "structure": {"cell": {"a": 3.93, "c": 15.773}, "sites": [["Pd", "1a", 0, 0, 0], ["Pd", "1b", 0, 0, 0.5], ["Pd", "2g", 0, 0, 0.2475], ["Pd", "4i", 0, 0.5, 0.1231], ["Pd", "4i", 0, 0.5, 0.3717], ["Pt", "1c", 0.5, 0.5, 0], ["Pt", "2h", 0.5, 0.5, 0.2458], ["In", "1d", 0.5, 0.5, 0.5]], "relaxed_in": "r²SCAN", "starting_structure": "a calculated one from the Alexandria database"}, "values": {"filled_shells": {"Pd 4d": {"electrons_per_atom": 9.3, "centre_eV": -2.62, "lower_mark_eV": -4.8, "upper_mark_eV": -0.6}, "Pt 5d": {"electrons_per_atom": 9.0, "centre_eV": -2.92, "lower_mark_eV": -5.0, "upper_mark_eV": -0.5}, "In 5s": {"electrons_per_atom": 1.1, "centre_eV": -6.34, "lower_mark_eV": -8.0, "upper_mark_eV": -1.6}, "In 5p": {"electrons_per_atom": 1.9, "centre_eV": -3.73, "lower_mark_eV": -5.8, "upper_mark_eV": -1.3}}, "states_at_the_fermi_level_per_eV_per_atom": 1.37, "mean_states_per_eV_per_atom_in_ranges_from_the_fermi_level": {"−1.5 to 0 eV": 1.62, "−0.3 to 0 eV": 1.73, "0 to 0.3 eV": 0.99, "0 to 1.5 eV": 0.44}, "shares_at_the_fermi_level_percent": {"Pd 4d": 71, "Pt 5d": 23, "In 5p": 1, "the rest": 4}, "states_at_the_fermi_level_per_eV_per_atom_of_its_element": {"Pd 4d": 1.3, "Pt 5d": 1.69, "In 5s": 0.073, "In 5p": 0.17}}, "ground_state": {"method": "r²SCAN", "program": "our DFT code", "energy_above_hull_meV_per_atom": 12, "magnetic_order": "ferromagnetic", "kind_of_order_is_decided_in_this_method": false}, "notes_on_the_results": {"notes": ["Within 1.5 eV of the Fermi level the density of states, per eV and atom and averaged over about 0.1 eV, is highest (1.91) at −0.30 eV. Within 1.5 eV of the Fermi level it is lowest (0.20) at +0.80 eV.", "The remaining notes are on the crystal's structure and ground state.", "The magnetic order is undecided, since the lowest states are too close to rank with confidence. DFT often gives a metal weak moments that the real one lacks, so this one's may not be real.", "Spin–orbit coupling takes the ground state's largest spin moment from 0.34 to 0.06 μB."]}, "run_times": {"this_property": ["Our DFT code, r²SCAN single point with density of states, 2 runs (16 atoms, 1,445-point k-mesh for the density of states, spin-polarised): 48 s (243 k-points) and 3.7 min (784 k-points) on 16 vCPUs."]}}